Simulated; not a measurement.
{"formula": "Sr4CaTe5", "space_group": "I4/mmm", "property": "dielectric response", "method": {"name": "r²SCAN perturbation theory for the field, and r²SCAN+rVV10 finite displacements for the vibrations, at 0 K", "program": "dft", "known_error": "In our tests against measurements, in r²SCAN, electronic permittivities of main-group and closed-shell compounds were typically 4% too high (65 crystals), and static ones under 20 were 4% off (85, mostly measured at room temperature)."}, "notes": ["The indices and the reflectance, at normal incidence, hold well below the gap and above the vibrations, and the polarisability is by Clausius and Mossotti's relation. A single permittivity is a mean over directions, and the single index and the reflectance follow from the mean electronic permittivity. The principal indices are listed lowest first, and the birefringence is their spread.", "Tensors have x along a and y in the plane of a and b, and a Born tensor is that of the atom at its site's listed position, with a row for each direction of the field. An element's sites are numbered in the structure's order.", "The listed frequencies are harmonic, at Γ and transverse, with each degenerate set given once. Stability away from Γ wasn't calculated.", "The values leave out spin–orbit coupling.", "The remaining notes are on the crystal's structure and ground state.", "The gap in r²SCAN+rVV10 is typically 20 to 30% too narrow, by our tests.", "With spin–orbit coupling a gap in r²SCAN+rVV10 is usually too narrow, so it needn't be nearer the real one than the gap without."], "values": {"static_permittivity": 10.8, "electronic_permittivity": 5.48, "ionic_permittivity": 5.31, "refractive_index": 2.34, "principal_refractive_indices": [2.339, 2.341, 2.341], "birefringence": 0.002, "reflectance_below_the_gap": 0.161, "electronic_polarisability_Å3_per_formula_unit": 51.6, "static_permittivity_tensor": [[10.9, 0, 0], [0, 10.9, 0], [0, 0, 10.5]], "electronic_permittivity_tensor": [[5.48, 0, 0], [0, 5.48, 0], [0, 0, 5.47]], "born_charges_e": [{"site": "Sr1", "mean": 2.37, "tensor": [[2.36, 0, 0], [0, 2.36, 0], [0, 0, 2.39]]}, {"site": "Sr2", "mean": 2.33}, {"site": "Ca", "mean": 2.41, "tensor": [[2.42, 0, 0], [0, 2.42, 0], [0, 0, 2.38]]}, {"site": "Te1", "mean": -2.39, "tensor": [[-2.45, 0, 0], [0, -2.45, 0], [0, 0, -2.27]]}, {"site": "Te2", "mean": -2.35, "tensor": [[-2.32, 0, 0], [0, -2.32, 0], [0, 0, -2.41]]}, {"site": "Te3", "mean": -2.36, "tensor": [[-2.36, 0, 0], [0, -2.36, 0], [0, 0, -2.37]]}], "infrared_active_frequencies_cm-1": [34, 51, 81, 90, 120, 123, 129, 131, 140, 176], "permittivity_that_each_adds": [0.01, 0.06, 0.0, 0.07, 1.57, 1.37, 1.91, 0.08, 0.05, 0.18], "other_optical_frequencies_cm-1": [33, 48, 79, 87, 124, 130, 131, 144], "highest_polar_longitudinal_frequency_cm-1": 194}, "structure": {"cell": {"a": 4.676, "c": 33.005}, "sites": [["Sr", "4e", 0, 0, 0.199], ["Sr", "4e", 0, 0, 0.4011], ["Ca", "2a", 0, 0, 0], ["Te", "2b", 0, 0, 0.5], ["Te", "4e", 0, 0, 0.0974], ["Te", "4e", 0, 0, 0.3002]], "relaxed_in": "r²SCAN+rVV10", "starting_structure": "a calculated one from the Alexandria database"}, "ground_state": {"method": "r²SCAN+rVV10", "program": "dft", "energy_above_hull_meV_per_atom": 10, "magnetic_order": "none"}, "notes_on_the_results": {"notes": ["Of the 5.31 that the ions add to the mean permittivity, 1.91 comes from the vibration at 129 cm⁻¹ (kinetic energy 59% Sr and 41% Te), 1.57 from that at 120 cm⁻¹ (80% Ca and 20% Te) and 1.37 from that at 123 cm⁻¹ (57% Sr and 40% Te). The polar vibrations' mean frequency, weighted by what each adds and taken over inverse squares, is 125 cm⁻¹. That leaves out those under 90 cm⁻¹, which together add only 0.07.", "The lowest optical vibration's kinetic energy is 59% Te and 41% Sr, and the highest one's 77% Ca and 17% Te.", "The structure's symmetry forbids piezoelectricity."]}, "run_times": {"this_property": ["r²SCAN+rVV10 finite-difference Γ-point phonons with their ground state (10 atoms, 49 k-points): 74 s on 16 vCPUs (Intel Xeon).", "r²SCAN DFPT permittivity and Born charges with their ground state (10 atoms, 49 k-points, further k-points of its own for the field's response): 20 s on 16 vCPUs (AMD EPYC).", "Together these used 25 vCPU-minutes."]}}